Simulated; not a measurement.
{"formula": "Cs3WCl8", "space_group": "Cmc2_1", "property": "orbital make-up of the electronic states", "method": {"name": "r²SCAN+U+rVV10 (U = 3 eV on W), with Löwdin's projections of the states", "program": "our DFT code", "known_error": "In our tests on eleven compounds of Cr to Ni, VASP's U, which acts on other orbitals than our DFT code's, gave the d states 1 to 9 points more of the valence edge, in one made the lowest empty state another band's, and moved the d states' centre up by up to 0.4 eV and the anion's p down by up to 0.6 in the five where those were compared, while another choice of orbitals often changes a share by 10 to 60% of itself."}, "notes": ["Our DFT code projects the states on free atoms' orbitals, made orthogonal by Löwdin's method, and our own script averages over energy, so counts and shares are approximate.", "A shell's centre is the mean energy of the middle 80% of its filled states, over all its element's atoms, and its marks are the means around their 10% and 90% points. Its count includes its share of the bonds, so a formally empty shell has one too.", "Energies are from the valence-band top, and states are counted down to −17 eV. A shell may have gaps between its marks, so its centre is a mean and needn't be a level. Weight in a distant band can pull a mark far out, and the centre too.", "The U lowers the filled states of the shell that it acts on and raises the empty ones, so these figures depend on its size.", "The shares of the highest filled and the lowest empty state are means over any states that are degenerate with them. Those within 0.3 eV can differ, since a flatter band nearby can outweigh that state.", "The rest of the states lies in shells that aren't named, such as most elements' outer s, or in no orbital, as between the atoms. Most metals' empty p shells aren't projected on, so their neighbours' counts and shares take in part of that weight.", "The empty d shell of Cs isn't projected on, so the other atoms' shares take in part of that weight.", "These states are calculated without spin–orbit coupling, which would split Cs 5p and W 5d.", "The remaining notes are on the crystal's structure and ground state.", "The magnetic orders were compared without spin–orbit coupling, which is strong on W, and can change which is lowest.", "r²SCAN+U+rVV10 can choose the wrong magnetic order, or give one to a crystal that really has none.", "A U can give moments to a compound with one d electron that really has none, as it does the metal SrVO₃, and VO₂, whose ions really pair.", "With a U, an order of the d orbitals can distort a crystal far more than it really does."], "caution": "The crystal's structure or ground state is in some doubt; see the notes after the results.", "structure": {"cell": {"a": 9.92, "b": 17.376, "c": 8.971}, "sites": [["Cs", "4a", 0, 0.1514, 0], ["Cs", "8b", 0.233, 0.0749, 0.492], ["W", "4a", 0, 0.3323, 0.5427], ["Cl", "4a", 0, 0.0025, 0.7418], ["Cl", "4a", 0, 0.2204, 0.3927], ["Cl", "4a", 0, 0.3308, 0.0547], ["Cl", "4a", 0, 0.4458, 0.688], ["Cl", "8b", 0.1645, 0.3862, 0.3871], ["Cl", "8b", 0.1665, 0.2783, 0.6936]], "relaxed_in": "r²SCAN+U+rVV10 (U = 3 eV on W)", "starting_structure": "a calculated one from the Alexandria database"}, "values": {"filled_shells": {"Cs 5p": {"electrons_per_atom": 6.0, "centre_eV": -6.72, "lower_mark_eV": -6.9, "upper_mark_eV": -6.2}, "W 5d": {"electrons_per_atom": 4.1, "centre_eV": null, "lower_mark_eV": null, "upper_mark_eV": -1.7}, "Cl 3p": {"electrons_per_atom": 5.5, "centre_eV": -2.37, "lower_mark_eV": -4.7, "upper_mark_eV": -0.4}}, "shares_within_0.3_eV_of_the_valence_band_top_percent": {"Cl 3p": 94, "W 5d": 2, "the rest": 4}, "shares_within_0.3_eV_of_the_conduction_band_bottom_percent": {"W 5d": 64, "Cl 3p": 33, "the rest": 3}, "shares_of_the_highest_filled_state_percent": {"Cl 3p": 99, "the rest": 1}, "shares_of_the_lowest_empty_state_percent": {"W 5d": 66, "Cl 3p": 29, "the rest": 6}, "other_spins_edge_below_the_valence_band_top_eV": 0.07, "other_spins_edge_above_the_conduction_band_bottom_eV": 0.71, "top_and_bottom_have_opposite_spins": false}, "ground_state": {"method": "r²SCAN+U+rVV10", "program": "our DFT code", "energy_above_hull_meV_per_atom": 68, "magnetic_order": "ferromagnetic", "kind_of_order_is_decided_in_this_method": false}, "notes_on_the_results": {"notes": ["Part of W 5d lies far down, among the s bands, which pull its lower mark down to −10.7 eV, and can pull its centre too, which comes out at −4.61 eV, so neither is given as a value.", "The highest energy at which Cs 5p holds most of the states is −6.37 eV, and the next band begins 0.75 eV above that.", "The remaining notes are on the crystal's structure and ground state.", "The crystal's relaxation began in space group P6_3mc with 24 atoms in the primitive cell, and didn't keep that symmetry.", "The magnetic order is undecided, since the lowest states are too close to rank with confidence. The spins lie 7.3 Å or more apart and hardly couple, so they would be paramagnetic at all but the lowest temperatures.", "The electrons with a U may settle in several states, and this is the lowest that a search found in this cell.", "The gap in r²SCAN+U+rVV10 may be too narrow, but a U on Mo or W can also open a gap in a crystal that is really a metal."]}, "run_times": {"this_property": ["Our DFT code, r²SCAN+U+rVV10 single point with density of states (24 atoms, 4×4×4 k-mesh, 7×7×7 k-mesh for the density of states, spin-polarised): 7.9 min on 16 vCPUs (Intel Xeon)."]}}